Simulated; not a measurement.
{"formula": "Cs2(SH)I", "space_group": "P2_1/m", "property": "effective masses", "method": {"name": "r²SCAN+rVV10 without spin–orbit coupling or phonons, as the bare bands' conductivity masses, averaged over each edge's carriers at 300 K", "program": "The DFT code and BoltzTraP2 26.3.1", "known_error": "We have no test on bands as narrow as its holes', whose masses depend strongly on the functional, and whose real carriers often hop as small polarons, while in our tests the electrons' masses of 12 semiconductors were 8% off HSE06's."}, "notes": ["A carrier's mass is the harmonic mean over directions.", "The distance to the next band is the least at one k-point, among the states within 0.1 eV of the edge.", "Spin–orbit coupling on its heavy atoms can change the masses markedly.", "The remaining notes are on the crystal's structure and ground state.", "The gap in r²SCAN+rVV10 is typically 20 to 30% too narrow, by our tests."], "caution": "The crystal's structure or ground state is in some doubt; see the notes after the results.", "structure": {"cell": {"a": 7.64, "b": 6.318, "c": 8.42, "beta": 122.58}, "sites": [["Cs", "2e", 0.2318, 0.25, 0.3407], ["Cs", "2e", 0.2602, 0.25, 0.8875], ["H", "2e", 0.7348, 0.25, 0.7248], ["S", "2e", 0.7431, 0.25, 0.8889], ["I", "2e", 0.7578, 0.25, 0.3867]], "relaxed_in": "r²SCAN+rVV10", "starting_structure": "a calculated one, made by putting other elements into a structure from the Materials Project or the Crystallography Open Database and relaxing it with the learned potential PET-OMat"}, "values": {"electron_mass_mₑ": 0.51, "electron_masses_by_direction_mₑ": {"at 4° from c": 0.27, "along b": 0.82, "at 4° from the normal to the bc plane": 1.0}, "electron_density_of_states_mass_mₑ": 0.59, "effective_density_of_conduction_states_at_300_K_per_cm3": 1.1e+19, "conduction_bottom_at": "Γ", "distance_to_the_next_conduction_band_eV": 0.24, "hole_mass_mₑ": 4.0, "hole_masses_by_direction_mₑ": {"at 3° from the normal to the bc plane": 2.6, "along b": 5.1, "at 3° from c": 6.2}, "hole_density_of_states_mass_mₑ": 6.5, "effective_density_of_valence_states_at_300_K_per_cm3": 4.2e+20, "valence_top_at": "Γ", "distance_to_the_next_valence_band_eV": 0.0}, "ground_state": {"method": "r²SCAN+rVV10", "program": "dft", "energy_above_hull_meV_per_atom": 17, "magnetic_order": "none"}, "notes_on_the_results": {"notes": ["The remaining notes are on the crystal's structure and ground state.", "The crystal's relaxation moved far from the starting structure."]}, "run_times": {"this_property": ["r²SCAN+rVV10 single point with band energies, 2 runs (10 atoms, 30 k-points): 19 s (bands at 264 k-points) and 32 s (bands at 54 k-points) on 4 vCPUs (AMD EPYC).", "r²SCAN+rVV10 single point with band energies, 3 runs (10 atoms, 30 k-points): from 11 s (bands at 261 k-points) to 26 s (bands at 279 k-points) on 16 vCPUs, summing to 52 s.", "r²SCAN+rVV10 single point with band energies (10 atoms, 30 k-points, bands at 320 k-points): 3 s on one H100 GPU.", "BoltzTraP2, band interpolation and Boltzmann transport (10 atoms, 7 bands, 830 irreducible k-points): 30 s on 4 vCPUs (AMD EPYC).", "Together these used 19 vCPU-minutes and 3 s of an H100."]}}